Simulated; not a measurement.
{"formula": "MoRh2Pt6", "space_group": "P4_2/mnm", "property": "electric field gradients and quadrupole couplings", "method": {"name": "r²SCAN", "program": "dft", "known_error": "These runs use's own PAW data, which differ from the ground state's."}, "notes": ["The gradients are for atoms at rest. Vzz is the tensor's principal value of largest size. A coupling is the size of eQVzz/h, for the isotope's tabulated quadrupole moment Q (Stone, IAEA, INDC(NDS)-0833, 2021). A site's number counts its element's sites in the structure's order.", "Spin–orbit coupling is left out, which can move the gradients at and beside Pt. In our tests it moved some heavy elements' by next to nothing, and Bi's in Bi₂Se₃ by over half."], "caution": "Some of these results are doubtful; see the notes after them.", "structure": {"cell": {"a": 8.311, "c": 3.88}, "sites": [["Mo", "2a", 0, 0, 0], ["Rh", "4f", 0.3407, 0.3407, 0], ["Pt", "4g", 0.3383, 0.6617, 0], ["Pt", "8i", -0.0002, 0.328, 0]], "relaxed_in": "r²SCAN", "starting_structure": "a guess, made by putting other elements into another crystal's structure, and relaxing or resizing it with learned potentials"}, "values": {"sites": {"Mo": {"Vzz_1e21_V_per_m2": -1.5, "asymmetry": 0.13, "isotope": "95Mo", "quadrupole_coupling_size_MHz": 0.796, "highest_NQR_line_MHz": 0.238}, "Rh": {"Vzz_1e21_V_per_m2": -1.42, "asymmetry": 0.54}, "Pt1": {"Vzz_1e21_V_per_m2": -5.66, "asymmetry": 0.19, "Vzz_axis": "at right angles to c"}, "Pt2": {"Vzz_1e21_V_per_m2": 3.2, "asymmetry": 0.3, "Vzz_axis": "at right angles to c (along its bonds to Mo and Pt)"}}}, "ground_state": {"method": "r²SCAN", "program": "dft", "energy_above_hull_meV_per_atom": 0, "magnetic_order": "none"}, "notes_on_the_results": {"notes": ["By Löwdin's projections in the DFT code, Pt1's d orbitals hold 8.88 electrons, and dxy + dx²−y² − (dxz + dyz)/2 − dz² is −0.01, with z along the axis of Vzz; Pt2's d orbitals hold 8.91 electrons, and dxy + dx²−y² − (dxz + dyz)/2 − dz² is +0.03, with z along the axis of Vzz. These counts move charge from anions to cations, so they compare only between sites with like neighbours, and to about 0.03 electron. A positive imbalance makes Vzz more positive, but uneven p orbitals, which aren't counted, often outweigh it.", "The gradient at Pt1 and Pt2 is what is left of large parts that cancel.", "At Mo and Rh, a coarser mesh of k-points may change the gradient by up to a quarter, or by 0.04 × 10²¹ V/m² where it is small.", "We haven't compared a gradient at Pt1 and Pt2 with measurement, so the known error doesn't cover it."]}, "run_times": {"this_property": ["r²SCAN single point with electric field gradients (18 atoms, 704 k-points): 3.6 min on 4 vCPUs (Intel Xeon).", "r²SCAN single point with electric field gradients on a coarser k-mesh as a check (18 atoms, 350 k-points): 61 s on 4 vCPUs (Intel Xeon).", "r²SCAN single point (18 atoms, 350 k-points): 17 s on 16 vCPUs (AMD EPYC).", "Together these used 23 vCPU-minutes."]}}